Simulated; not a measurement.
{"formula": "Cs3NbF8", "space_group": "P6_3mc", "property": "relaxed structure and formation energy", "method": {"name": "r²SCAN", "program": "dft", "known_error": "On oxides and halides in our tests, it missed measured formation enthalpies by 0.07 eV per atom and volumes by 1% on average. Its competing phases and elements may have used any of our builds. Put on one zero, their energies agreed within 0.13 meV per atom in nine of ten, but about one magnetic run in fifty ended in another state."}, "notes": ["A learned potential took the relaxation's first steps, and DFT finished it. No distortion of lower symmetry was looked for, except any that an order of spins or orbitals brings, so the crystal may be unstable against one.", "The hull is built from a list of measured and predicted phases of these elements, in the same method. Most of those were relaxed by a learned potential and then loosely by DFT, which in a few left the potential's cell as it was.", "In our tests the cohesive energies of 22 transition metals missed by 0.4 eV per atom on average, and a compound carries its elements' errors in proportion.", "A label such as F1 counts that element's sites, in the structure's order.", "The formation energy is relative to bcc Cs, bcc Nb and F₂ molecules.", "The gap of a halide in r²SCAN is typically 25 to 35% too narrow, by our tests."], "structure": {"cell": {"a": 8.955, "c": 6.939}, "sites": [["Cs", "6c", 0.1588, 0.8412, 0], ["Nb", "2b", "1/3", "2/3", 0.4961], ["F", "2a", 0, 0, 0.2534], ["F", "2b", "1/3", "2/3", 0.7791], ["F", "6c", 0.2113, 0.7887, 0.5675], ["F", "6c", 0.4298, 0.5702, 0.3116]], "relaxed_in": "r²SCAN", "before_relaxation": {"source": "a guess, made by putting other elements into another crystal's structure, and relaxing or resizing it with learned potentials", "space_group": "P6_3mc", "cell": {"a": 8.945, "c": 6.936}, "sites": [["Cs", "6c", 0.1586, 0.8414, 0], ["Nb", "2b", "1/3", "2/3", 0.4954], ["F", "2a", 0, 0, 0.2501], ["F", "2b", "1/3", "2/3", 0.778], ["F", "6c", 0.2113, 0.7887, 0.5672], ["F", "6c", 0.4301, 0.5699, 0.3113]]}}, "values": {"formation_energy_eV_per_atom": -3.311, "energy_above_hull_meV_per_atom": 0, "cohesive_energy_eV_per_atom": 4.6, "band_gap_eV": 3.79, "gap_is_direct": true, "least_direct_gap_eV": 3.79, "density_g_per_cm3": 4.44, "volume_Å3_per_atom": 20.08, "magnetic_order": "none", "dimensions_of_bonding": 3, "is_polar": true, "nearest_neighbours_Å": {"Nb–F": 1.96, "Cs–F": 2.99}, "neighbours": {"Cs": "10 F at 2.99 to 3.55 Å [1 more F at 4.02 Å]", "Nb": "7 F (4 at 1.96 and 3 at 1.97 Å)", "F1": "6 Cs (3 at 3.00 and 3 at 3.03 Å)", "F2": "1 Nb at 1.96 Å and 3 Cs at 3.11 Å", "F3": "1 Nb at 1.96 Å and 3 Cs (2 at 2.99 and 1 at 3.11 Å)", "F4": "1 Nb at 1.97 Å and 4 Cs (2 at 3.19 and 2 at 3.55 Å)"}, "lowest_mixture_of_other_formulas": [{"formula": "Cs2NbF7", "space_group": "P2_1/c", "share_of_atoms": 0.833, "formation_energy_eV_per_atom": -3.379, "structure_is_by_analogy": true}, {"formula": "CsF", "space_group": "Fm-3m", "share_of_atoms": 0.167, "formation_energy_eV_per_atom": -2.856, "structure_is_from": "the Materials Project"}], "energy_above_that_mixture_meV_per_atom": -19}, "notes_on_the_results": {"notes": ["Another structure of this formula, one from Alexandria in space group I-42m, lies 27 meV per atom above the crystal.", "The relaxed crystal is itself among the listed phases, one built by analogy with a form of K₃TaF₈.", "No moments survive from a start with parallel spins.", "The band gap is direct, at Γ. The conduction bands are as low at a point near k = (0, 0, 0.39), to within 0.01 eV. Here k is in the reciprocal axes of the conventional cell."]}, "run_times": {"relaxation_and_ground_state": ["The learned potential PET-MAD, first guess at the structure, which DFT may not use (24 atoms): 9 s on 4 vCPUs (Intel Xeon).", "r²SCAN single point, 2 runs (24 atoms): 53 s (36 k-points, spin-polarised) and 79 s (150 k-points) on 4 vCPUs (Intel Xeon).", "r²SCAN relaxation (24 atoms, 36 k-points, 4 steps): 18 s on 16 vCPUs (AMD EPYC).", "r²SCAN single point with band energies (24 atoms, 36 k-points, bands at 41 k-points): 19 s on 16 vCPUs (Intel Xeon).", "r²SCAN single point with band energies (24 atoms, 36 k-points, bands at 9 k-points): 54 s on 4 vCPUs (Intel Xeon).", "Together these used 23 vCPU-minutes."]}}